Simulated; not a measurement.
{"formula": "La2YSb3", "space_group": "P-3m1", "property": "relaxed structure and formation energy", "method": {"name": "r²SCAN+rVV10", "program": "dft"}, "notes": ["A learned potential took the relaxation's first steps, and DFT finished it. No distortion of lower symmetry was looked for, except any that an order of spins or orbitals brings, so the crystal may be unstable against one.", "The values with spin–orbit coupling rest on a further run, with no atom moved. All the others leave it out.", "The hull is built from a list of measured and predicted phases of these elements, in the same method. Most of those were relaxed by a learned potential and then loosely by DFT, which in a few left the potential's cell as it was.", "In our tests the cohesive energies of 22 transition metals missed by 0.4 eV per atom on average, and a compound carries its elements' errors in proportion.", "The states at the Fermi level are averaged over about 0.1 eV.", "A label such as Sb1 counts that element's sites, in the structure's order.", "The formation energy is relative to double hcp La, hcp Y (ferromagnetic in r²SCAN+rVV10, unlike the real metal; the moments lower that metal by about 40 meV per Y atom) and rhombohedral Sb.", "Our list of phases has no other structure of this formula, so none was compared."], "structure": {"cell": {"a": 4.539, "c": 11.104}, "sites": [["La", "2d", "1/3", "2/3", 0.3271], ["Y", "1a", 0, 0, 0], ["Sb", "1b", 0, 0, 0.5], ["Sb", "2d", "1/3", "2/3", 0.845]], "relaxed_in": "r²SCAN+rVV10", "before_relaxation": {"source": "a calculated one from the Open Quantum Materials Database", "space_group": "P-3m1", "cell": {"a": 4.546, "c": 11.142}, "sites": [["La", "2d", "1/3", "2/3", 0.3274], ["Y", "1a", 0, 0, 0], ["Sb", "1b", 0, 0, 0.5], ["Sb", "2d", "1/3", "2/3", 0.8441]]}}, "values": {"formation_energy_eV_per_atom": -1.475, "energy_above_hull_meV_per_atom": 6, "cohesive_energy_eV_per_atom": 5.01, "band_gap_eV": 0.0, "states_at_fermi_level_per_eV_per_atom": 0.1, "unenhanced_sommerfeld_coefficient_mJ_per_K2_per_mol_of_atoms": 0.22, "density_g_per_cm3": 6.14, "volume_Å3_per_atom": 33.02, "magnetic_order": "none", "formation_energy_with_spin_orbit_eV_per_atom": -1.479, "band_gap_with_spin_orbit_eV": 0.0, "states_at_fermi_level_with_spin_orbit_per_eV_per_atom": 0.11, "dimensions_of_bonding": 3, "is_polar": false, "nearest_neighbours_Å": {"Y–Sb": 3.14, "La–Sb": 3.24}, "neighbours": {"La": "6 Sb (3 at 3.24 and 3 at 3.25 Å) [octahedron]", "Y": "6 Sb at 3.14 Å [octahedron]", "Sb1": "6 La at 3.25 Å [octahedron]", "Sb2": "3 Y at 3.14 Å and 3 La at 3.24 Å"}, "lowest_mixture_of_other_formulas": [{"formula": "LaSb", "space_group": "Fm-3m", "share_of_atoms": 0.667, "formation_energy_eV_per_atom": -1.52, "structure_is_from": "the Materials Project"}, {"formula": "YSb", "space_group": "Fm-3m", "share_of_atoms": 0.333, "formation_energy_eV_per_atom": -1.405, "structure_is_from": "the Materials Project"}], "energy_above_that_mixture_meV_per_atom": 6}, "notes_on_the_results": {"notes": ["The relaxed crystal is itself among the listed phases, one from OQMD.", "No lower state came from starting with parallel spins.", "It has no gap, as the valence and conduction bands overlap, by at least 0.41 eV.", "With spin–orbit coupling it has no gap, as the valence and conduction bands overlap by at least 0.59 eV. Without it there is none, as they overlap by at least 0.41 eV. The two overlaps come from different k-points, so a change in them needn't all be the coupling's."], "on_the_method": {"known_error": "On compounds with a large volume per atom in our tests, it missed measured formation enthalpies by 0.06 eV per atom and volumes by 1.7% on average. Its competing phases and elements may have used any of our builds. Put on one zero, their energies agreed within 0.13 meV per atom in nine of ten, but about one magnetic run in fifty ended in another state."}}, "run_times": {"relaxation_and_ground_state": ["The learned potential PET-MAD, first guess at the structure, which DFT may not use (6 atoms): 16 s on 4 vCPUs (AMD EPYC).", "r²SCAN+rVV10 single point, 5 runs (6 atoms): from 9 s (50 k-points, spin-polarised) to 18 s (605 k-points) on 4 vCPUs (AMD EPYC), summing to 61 s.", "r²SCAN+rVV10 relaxation (6 atoms, 243 k-points, 5 steps): 10 s on 16 vCPUs (AMD EPYC).", "r²SCAN+rVV10 single point with band energies, 2 runs (6 atoms, 243 k-points): 7 s (bands at 139 k-points) and 12 s (bands at 449 k-points) on 16 vCPUs (AMD EPYC).", "r²SCAN+rVV10 single point with band energies (6 atoms, 243 k-points, bands at 8 k-points): 9 s on 4 vCPUs (AMD EPYC).", "r²SCAN+rVV10 single point with density of states (6 atoms, 144 k-points, 1,152-point k-mesh for the density of states): 9 s on 16 vCPUs (AMD EPYC).", "r²SCAN+rVV10+SOC single point with density of states (6 atoms, 144 k-points, 1,152-point k-mesh for the density of states): 18 s on 16 vCPUs (AMD EPYC).", "r²SCAN+rVV10+SOC single point with band energies (6 atoms, 144 k-points, bands at 10 k-points): 8 s on 16 vCPUs (AMD EPYC).", "Together these used 23 vCPU-minutes."]}}